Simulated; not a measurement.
{"formula": "AgCrP2O7", "space_group": "P2_1/c", "property": "orbital make-up of the electronic states", "method": {"name": "r²SCAN+U (U = 1 eV on Cr), with Löwdin's projections of the states", "program": "our DFT code", "known_error": "In our tests on eleven compounds of Cr to Ni, VASP's U, which acts on other orbitals than our DFT code's, gave the d states 1 to 9 points more of the valence edge, in one made the lowest empty state another band's, and moved the d states' centre up by up to 0.4 eV and the anion's p down by up to 0.6 in the five where those were compared, while another choice of orbitals often changes a share by 10 to 60% of itself."}, "notes": ["Our DFT code projects the states on free atoms' orbitals, made orthogonal by Löwdin's method, and our own script averages over energy, so counts and shares are approximate.", "A shell's centre is the mean energy of the middle 80% of its filled states, over all its element's atoms, and its marks are the means around their 10% and 90% points. Its count includes its share of the bonds, so a formally empty shell has one too.", "What a shell has below the lowest energy that is counted, as in the 2s bands of N, O and F, is left out, so its count can be short.", "Energies are from the valence-band top, and states are counted down to −12 eV. A shell may have gaps between its marks, so its centre is a mean and needn't be a level. Weight in a distant band can pull a mark far out, and the centre too.", "The U lowers the filled states of the shell that it acts on and raises the empty ones, so these figures depend on its size.", "The shares of the highest filled and the lowest empty state are means over any states that are degenerate with them. Those within 0.3 eV can differ, since a flatter band nearby can outweigh that state.", "The rest of the states lies in shells that aren't named, such as most elements' outer s, or in no orbital, as between the atoms. Most metals' empty p shells aren't projected on, so their neighbours' counts and shares take in part of that weight.", "The remaining notes are on the crystal's structure and ground state.", "In our tests on oxides, the gap in r²SCAN with a U missed measured ones by 0.5 eV on average, and was about as often too wide as too narrow.", "r²SCAN+U can choose the wrong magnetic order, or give one to a crystal that really has none."], "structure": {"cell": {"a": 7.323, "b": 7.949, "c": 9.504, "beta": 111.84}, "sites": [["Ag", "4e", 0.2007, 0.0282, 0.1847], ["Cr", "4e", 0.2402, 0.0057, 0.7506], ["P", "4e", 0.1749, 0.7067, 0.9533], ["P", "4e", 0.4233, 0.2468, 0.0443], ["O", "4e", 0.0348, 0.584, 0.8445], ["O", "4e", 0.1443, 0.6099, 0.3989], ["O", "4e", 0.1846, 0.6967, 0.1153], ["O", "4e", 0.307, 0.2076, 0.8791], ["O", "4e", 0.3124, 0.1325, 0.6044], ["O", "4e", 0.383, 0.6518, 0.9467], ["O", "4e", 0.4918, 0.0884, 0.1422]], "relaxed_in": "r²SCAN+U (U = 1 eV on Cr)", "starting_structure": "a guess, made by putting other elements into another crystal's structure, and relaxing or resizing it with learned potentials"}, "values": {"filled_shells": {"Ag 4d": {"electrons_per_atom": 9.9, "centre_eV": -1.01, "lower_mark_eV": -2.8, "upper_mark_eV": -0.3}, "Cr 3d": {"electrons_per_atom": 4.0, "centre_eV": -2.52, "lower_mark_eV": -6.3, "upper_mark_eV": -0.4}, "P 3p": {"electrons_per_atom": 1.1, "centre_eV": -6.33, "lower_mark_eV": -9.7, "upper_mark_eV": -3.0}, "O 2p": {"electrons_per_atom": 5.0, "centre_eV": -4.04, "lower_mark_eV": -7.6, "upper_mark_eV": -1.3}}, "shares_within_0.3_eV_of_the_valence_band_top_percent": {"Ag 4d": 56, "O 2p": 29, "Cr 3d": 10, "the rest": 3}, "shares_within_0.3_eV_of_the_conduction_band_bottom_percent": {"Cr 3d": 69, "O 2p": 15, "P 3p": 2, "the rest": 14}, "shares_of_the_highest_filled_state_percent": {"Ag 4d": 41, "O 2p": 37, "Cr 3d": 18, "the rest": 4}, "shares_of_the_lowest_empty_state_percent": {"Cr 3d": 68, "O 2p": 11, "P 3p": 3, "the rest": 18}}, "ground_state": {"method": "r²SCAN+U", "program": "our DFT code", "energy_above_hull_meV_per_atom": 0, "magnetic_order": "antiferromagnetic"}, "run_times": {"this_property": ["Our DFT code, r²SCAN+U single point with density of states (44 atoms, 48 k-points, 392-point k-mesh for the density of states, spin-polarised): 6.2 min on 16 vCPUs (AMD EPYC)."]}}